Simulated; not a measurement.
{"formula": "Na2SO4·8H2O", "space_group": "P-1", "property": "surface energy and band edges", "of": {"face": "(0 1 0)", "termination": "H, with H (out of OH2) at 0.46 Å, O (out of SOH4) at 0.56 Å, H at 1.85 Å, O at 2.38 Å, NaO2H at 2.73 Å, SH4 (out of SOH4) at 3.29 Å, OH (out of OH2) at 3.50 Å, 2 O at 3.66 Å and H at 4.06 Å beneath it as cut"}, "method": {"name": "r²SCAN+rVV10 on a slab", "program": "dft"}, "notes": ["The cut isn't flat, but goes round some atoms.", "The cut breaks 3.1 Na–O (2.44 Å) bonds per nm², besides 18.7 H···O (1.73 to 2.00 Å) hydrogen bonds, for the two new faces together.", "The slab is bare and stoichiometric. A learned potential (PET-OMat) chose its cut and starting positions, from which r²SCAN+rVV10 relaxed it, with its middle held.", "The remaining notes are on the crystal's structure and ground state.", "The gap in r²SCAN+rVV10 is typically 20 to 30% too narrow, by our tests."], "caution": "Some of these results are doubtful; see the notes after them.", "structure": {"cell": {"a": 7.857, "b": 8.042, "c": 8.196, "alpha": 85.75, "beta": 85.96, "gamma": 88.37}, "sites": [["Na", "1a", 0, 0, 0], ["Na", "1f", 0.5, 0, 0.5], ["Na", "2i", 0.1353, 0.5915, 0.8183], ["H", "2i", 0.0567, 0.6631, 0.508], ["H", "2i", 0.1132, 0.4024, 0.4046], ["H", "2i", 0.1252, 0.2526, 0.7129], ["H", "2i", 0.1369, 0.1176, 0.456], ["H", "2i", 0.1661, 0.9219, 0.6911], ["H", "2i", 0.1681, 0.9443, 0.391], ["H", "2i", 0.2034, 0.3094, 0.1012], ["H", "2i", 0.2502, 0.2409, 0.9345], ["H", "2i", 0.3021, 0.9147, 0.8178], ["H", "2i", 0.3084, 0.3097, 0.6407], ["H", "2i", 0.4003, 0.0918, 0.1501], ["H", "2i", 0.4178, 0.6605, 0.454], ["H", "2i", 0.4419, 0.6507, 0.9153], ["H", "2i", 0.4643, 0.9092, 0.1698], ["H", "2i", 0.4896, 0.3307, 0.3867], ["H", "2i", 0.4935, 0.4835, 0.8376], ["S", "2i", 0.2124, 0.6688, 0.204], ["O", "2i", 0.0323, 0.3116, 0.4069], ["O", "2i", 0.1075, 0.8236, 0.2147], ["O", "2i", 0.1322, 0.5499, 0.1059], ["O", "2i", 0.1837, 0.8838, 0.805], ["O", "2i", 0.1962, 0.0104, 0.48], ["O", "2i", 0.2199, 0.3226, 0.7305], ["O", "2i", 0.2286, 0.5909, 0.374], ["O", "2i", 0.2284, 0.2048, 0.0512], ["O", "2i", 0.3866, 0.7077, 0.1301], ["O", "2i", 0.4413, 0.5938, 0.8144], ["O", "2i", 0.4843, 0.2895, 0.5027], ["O", "2i", 0.4884, 0.0206, 0.2009]], "relaxed_in": "r²SCAN+rVV10", "starting_structure": "a calculated one from the Materials Project", "slab": {"atoms": 124, "thickness_A": 16.0, "surface_cell": {"a": 7.86, "b": 8.2, "gamma": 94.0}}}, "values": {"surface_energy_J_per_m2": null, "ionisation_energy_eV": null, "electron_affinity_eV": null}, "ground_state": {"method": "r²SCAN+rVV10", "program": "dft", "energy_above_hull_meV_per_atom": 0, "magnetic_order": "none"}, "notes_on_the_results": {"notes": ["More than 3.5 Å below the face, neighbouring atoms move 0.7 Å against each other as the slab relaxes, so it may no longer be a piece of this crystal. So its figures are unreliable, and none is given as a value."], "on_the_method": {"known_error": "None applies, since it gives no value."}}, "run_times": {"this_property": ["The learned potential PET-OMat, first guess at the structure, which DFT may not use (62 atoms): 19 s on 4 vCPUs (AMD EPYC).", "The learned potential PET-OMat, screening and relaxations of candidate slabs, 5 runs: from 5.5 min (at most 128 atoms, 1 face) to 22 min (at most 128 atoms, 9 faces) on 16 vCPUs, summing to 60 min.", "r²SCAN+rVV10 relaxation in a fixed cell, 3 runs (cell with vacuum, 9 steps): from 48 s (124 atoms, 6 k-points) to 4.0 min (310 atoms, 4 k-points) on 16 vCPUs (AMD EPYC), summing to 6.4 min.", "r²SCAN+rVV10 single point, 18 runs: from 8 s (62 atoms, 3×3×3 k-mesh) to 9.2 min (186 atoms, 49 k-points, cell with vacuum) on 16 vCPUs, summing to 39 min.", "r²SCAN+rVV10 single point with band energies, 3 runs: from 7 s (62 atoms, 16 k-points, bands at 1 k-point) to 4.4 min (310 atoms, 4 k-points, bands at 14 k-points, cell with vacuum) on 16 vCPUs (AMD EPYC), summing to 4.6 min.", "HSE06 single point with band energies (62 atoms, 12 k-points, bands at 2 k-points): 23 s on 16 vCPUs (AMD EPYC).", "HSE06 single point (186 atoms, 4 k-points, cell with vacuum): 3.9 min on 16 vCPUs (AMD EPYC).", "Together these used 31 vCPU-hours.", "These runs were for 6 cuts of its faces together."]}}